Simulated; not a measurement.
{"title": "A matched pair for the selective deposition of Ru: Ru(tmm)(CO)₃, with BuSH as the inhibitor, on Ru(0001) and on La₂O₃", "precursor": "Ru(tmm)(CO)₃ [tricarbonyl(trimethylenemethane)ruthenium]", "inhibitor": "BuSH [butanethiol]", "co-reactant": "H₂ [hydrogen]", "series": ["Selective deposition: Ru(tmm)(CO)₃ [tricarbonyl(trimethylenemethane)ruthenium], after BuSH [butanethiol], on two surfaces. The first is bare Ru(0001), and the second is each member in turn"], "method": "Plane-wave PAW DFT, on periodic slabs. Learned potentials quenched any glass and proposed the poses and paths, and r²SCAN+rVV10 refined the lowest, so it gives the structures, bond lengths and charges. The other functionals' energies are single points on those structures, with hybrids only where the slab has a gap. A lower pose or path may exist, and only a few sorts of first reaction were searched. On a layer those were up to three sorts at what is left of the surface, and one attack on the inhibitor.", "known_errors": "Such calculations failed our test of whether they predict a measured selectivity. A kinetic rule, which we fixed beforehand, turned their energies into a call of growth on one surface, on the other, or with no selectivity. It was right for 22 of 50 published cases (44%), where always saying “no selectivity” is right for 25. Of the 25 selective cases it got 6 and had 3 backwards, and it called 9 of the other 25 selective. Where all the functionals agreed it was right for 19 of 38. On 24 further cases it got 11, as does that same guess. This tests the slabs, the energies and that rule together, and says nothing of any one energy's accuracy. The simpler comparisons of rates that are given here weren't tested themselves, and neither they nor the methods' agreement should be read as a forecast of whether or where a film grows. Each surface is one small, ideal patch, which is taken to stay as it is. A rate is that of the most reactive site that was found, however scarce, so a face with few such sites can seem as reactive as one with many. Steps, grain boundaries, dirt, later reactions, the precursor's decomposition in the gas and the growth of nuclei are left out, so a ratio of first steps' rates isn't a film's selectivity. This method's transition states missed our check against measurements: r²SCAN+rVV10 put 18 of 19, mostly of small molecules on silicon and metals, lower against the gas than experiments do, and was off by 0.38 eV on average (76% of their mean size, or 3.7 decades in a rate at 250 °C), and rev-vdW-DF2 by 0.30 eV (59%). A second check judged r²SCAN+rVV10's mean errors by pass marks that we fixed beforehand. Its measurements are mostly of small molecules, and its desorptions mostly of weakly bound ones, near 200 K. The 55 free-energy barriers to desorption from metals were 22% off, mostly too high, which passes, but is no better than guessing one value for all (rev-vdW-DF2 was 30% off, mostly too low, and misses). Without Au and Ag r²SCAN+rVV10's error is 32%, which would miss. The 31 on bare oxides and graphite were 18% off, which passes (rev-vdW-DF2 was 29% off, and misses). The 20 prefactors of desorption were 1.5 decades off, mostly too high, which only just passes, but is no better than guessing one value for all. The 16 free-energy barriers to a first reaction on metals were 26% off, mostly too low, which misses (rev-vdW-DF2 was 26% off, mostly too low, and misses). The 14 free-energy barriers to a layer's decomposition on metals were 51% off, mostly too high, which misses, and is no better than guessing one value for all (rev-vdW-DF2 was 50% off, and misses). The worst was four times too high, in a perfect layer that left its fragments no free site, and 3 more layers gave no value. The 10 chances that a precursor reacts at a collision were 4.2 decades off, too high in 8, which misses, and is no better than guessing one value for all (rev-vdW-DF2 was 4.0 decades off, too high in 8, and misses). About half of those references are our estimates from the dose that saturates a face, whereas the calculation is for its best site. The 12 chances that H₂ or CH₄ reacts at a collision with a metal were 1.6 decades off, too high in 12, which passes (rev-vdW-DF2 was 1.0 decades off, too high in 10, and passes). The 43 full layers' densities were 27% off, which misses. On metals the outcome was right for 42 of 43 molecules that react on heating, and 18 of 27 that leave whole, which misses. Another 5 of its slowest cases hadn't ended. No rate was checked for a precursor of Mo, Ru or Hf, on a native oxide, or for any precursor on a layer. The La₂O₃ slab isn't in its lowest form. The values here count from the slab as it was prepared, unless they say otherwise. We didn't test whether a state has taken a lower form.", "definitions": "Energies are electronic ones, in eV, with no zero-point term. A binding energy, a top and a reaction energy count from the surface and the molecule apart, and are negative where they lie lower. A reaction's top is its highest saddle, or what stands in for one, and its products may lie higher still. Its barrier is that top above the whole molecule's bound state, as it's given. No barrier was searched between that state and the gas or a path's start, so the desorption barrier is taken as the binding's size. A reaction's values are those of the site where its path was followed, and its product may lie lower at another. A table of the fastest reaction's rates takes each method's own fastest at each temperature. But on a layer each reaction's way in from the gas was followed too, and gives the top where it's the harder step. A layer's loss counts from the intact layer, with any co-reactant apart. It's that of one of the better-held molecules, so a weaker one may go sooner, and the last ones later. A method that has no value for it is given r²SCAN+rVV10's in the fates. Those and the uptakes are a freshly dosed layer's, before any co-reactant. A star marks what is bound to the surface, and ·H a molecule or ligand that has taken up a hydrogen.", "rates": {"about": "Rates are by transition-state theory, from each named method's energies on r²SCAN+rVV10's structures, with a value for each temperature. The spread is the range of the methods' logarithms. rev-vdW-DF2 and optB88-vdW are close kin, so their agreement shows little. Gases are ideal, with their translation, rigid rotation, symmetry number and spin. Calculated vibrations are r²SCAN+rVV10's harmonic ones, of the whole molecule and of the surface's light atoms that it engages. A small imaginary one counts as real, and any under 50 cm⁻¹ is raised to that. Estimated vibrations come from a rule of ours, which turns a gas's rigid motions into soft vibrations and is fitted to calculated ones, so their prefactors are only typical ones. On 919 calculated states, most of them outside that fit, it misses the free energy's thermal part by 12% on average (about 13-fold in a rate at 280 °C), and by far more with bulky ligands, so it's shifted to match a like calculated state where there is one. For a bulky precursor that is bonded or reacting on an insulator's layer, that shift instead comes from fits of ours to how tightly its structure is held, made on about 4,000 calculated states. With each face left out in turn, they miss those states' thermal part by 5% on average (about threefold in a rate at 250 °C). They're less sure in the most crowded states, and at a top that is no saddle. On a conductor's layer the same fits are used, and are less sure, since they were made on insulators. They're corrected there by half of their mean miss on the clean face, for that precursor or else for others. Every site is taken to cover 0.2 nm², to match the calculated one, to ignore its neighbours and to trap each molecule that strikes it while it's empty. Desorption follows from that by detailed balance. “At once” marks a constant over kT/h, about 10¹³ s⁻¹, where this theory fails and no spread is given. A reaction's rate is how fast an unreacted site is converted for good, if that were its only reaction. A product can fall back until its by-product leaves, or until a further step uses it up, which is assumed to take a second. Only the time that a site spends unreacted is counted, so a rate can exceed that step's. A reaction with no barrier, whose product lies below the bound molecule, is taken straight from the gas, with no wait as that molecule, so its rate is an upper limit. A layer's group that leaves as a molecule counts as lost only once it's in the gas. An H atom that splits off an arriving molecule on a metal is assumed not to return. The rate includes the wait for a molecule, so it can't exceed the collisions, and methods that all reach that limit may still differ on the barrier. Tunnelling, other conformers and a weakly bound molecule's free gliding are left out, so the spread isn't the whole error. These are single steps on an ideal face, and not rates of growth.", "celsius": [150, 250, 350], "pressures_Pa": {"precursor": 10, "inhibitor": 100, "co-reactant": 100}}, "surfaces": {"Ru(0001)": {"is": "bare Ru(0001)", "work_function_eV": {"r²SCAN+rVV10": 5.15}}, "La₂O₃": {"is": "hydroxylated hexagonal La₂O₃(0001), with 10.0 OH per nm²", "note": "The ending has many forms. This is the lowest that a search found in this cell, and an adsorbate may bring about a lower one.", "slab's_band_edges_from_the_vacuum_eV": {"r²SCAN+rVV10": {"highest_filled": -4.61, "lowest_empty": -0.85}, "HSE06-D3(BJ)": {"highest_filled": -5.22, "lowest_empty": -0.83}}}}, "precursor_on_the_clean_surfaces": {"Ru(0001)": {"cell": "1.01 nm², 64 atoms before the gas, 3×3 k-points and 540 eV", "doubts": ["Some of these results are doubtful; see the notes after them."], "whole_molecule": {"held_by": "10 bonds between its C and the face's Ru, 3 bonds between its Ru and the face's Ru and 1 bond between its O and the face's Ru", "shortest_distances_Å": {"its C to the face's Ru": 2.0, "its Ru to the face's Ru": 2.66, "its O to the face's Ru": 2.19}, "its_most_stretched_bond": "Ru–C, by 61%", "bader_charge_of_the_bound_molecule_e": -1.39, "binding_energy_eV": {"r²SCAN+rVV10": -4.17, "rev-vdW-DF2": -3.54, "optB88-vdW": -3.2, "spread": "0.97 eV (23%)"}, "vibrations": "calculated", "desorption": {"log10_prefactor_per_second_at_250_C": 18.9, "log10_rate_constant_per_second": {"r²SCAN+rVV10": [-32.3, -22.5, -15.8], "rev-vdW-DF2": [-24.7, -16.3, -10.7], "optB88-vdW": [-20.7, -13.1, -8.0], "spread": [11.6, 9.4, 7.8]}}}, "fastest_reaction_by_r²SCAN+rVV10_at_250_C": {"equation": "Ru(tmm)(CO)₃ → C₇H₅O₃Ru* + H*, by C–H scission", "doubts": ["Its top is the highest structure on the lowest way through all that DFT's search calculated, and may be no true saddle.", "Some of these results are doubtful; see the notes after them."], "sort": "scission of one of its C–H bonds", "lengths_at_its_top_Å": {"C–H, parting": 1.57}, "bader_charge_of_the_gas's_atoms_at_its_end_e": -1.74, "vibrations": "calculated", "log10_prefactor_per_second_at_250_C": 13.1, "notes_on_the_results": {"doubts": ["An approximate top stands in for its transition state, so its rate is rough."]}}, "other_reactions": [{"equation": "Ru(tmm)(CO)₃ → Ru(tmm)(CO)₂* + CO*", "doubts": ["Some of these results are doubtful; see the notes after them."], "notes_on_the_results": {"doubts": ["At 250 °C its product mostly falls back.", "Its top has no imaginary vibration among the atoms that were moved, so it's very flat, or needs more of the face to move.", "Its reaction energy is that of a lower form of the product, to which no way was calculated."]}}], "notes_on_the_results": {"doubts": ["The bound molecule has a bond far longer than in the gas (Ru–C, by 61%), so it's only loosely called whole. Its binding, and the barriers that count from it, are those of a molecule that has already opened or partly come apart."]}}, "La₂O₃": {"cell": "1.20 nm², 108 atoms before the gas, 1×1 k-points and 540 eV", "doubts": ["Some of these results are doubtful; see the notes after them."], "whole_molecule": {"held_by": "no bond or hydrogen bond, going by distances", "shortest_distances_Å": {"its H to the face's La": 3.03}, "bader_charge_of_the_bound_molecule_e": -0.04, "binding_energy_eV": {"r²SCAN+rVV10": -0.76, "rev-vdW-DF2": -0.59, "optB88-vdW": -0.8, "HSE06-D3(BJ)": -0.93, "ωB97M-V": -0.75, "spread": "0.34 eV (45%)"}, "vibrations": "calculated", "desorption": {"log10_prefactor_per_second_at_250_C": 17.1, "log10_rate_constant_per_second": {"r²SCAN+rVV10": [9.4, 10.9, 11.9], "rev-vdW-DF2": [11.4, 12.5, "at once"], "optB88-vdW": [8.9, 10.5, 11.5], "HSE06-D3(BJ)": [7.4, 9.3, 10.5], "ωB97M-V": [9.5, 10.9, 11.9], "spread": [4.0, 3.2, null]}}}, "fastest_reaction_by_r²SCAN+rVV10_at_250_C": {"equation": "Ru(tmm)(CO)₃ → RuC₇H₆O₃*, with new covalent bonds, and then H₂O leaves to the gas, having formed from the face's own OH groups", "doubts": ["Some of these results are doubtful; see the notes after them."], "sort": "a reaction in which the face's O–H bond parts", "lengths_at_its_top_Å": {"O–H, parting": 1.0, "C–O, forming": 1.95}, "reaction_energy_with_the_by_product_in_the_gas_eV": {"r²SCAN+rVV10": -0.26, "rev-vdW-DF2": -0.12, "optB88-vdW": -0.22, "HSE06-D3(BJ)": -0.48, "ωB97M-V": -0.02, "spread": "0.46 eV (177%)"}, "desorption_barrier_of_the_by_product_eV": {"r²SCAN+rVV10": 1.01, "rev-vdW-DF2": 0.9, "optB88-vdW": 0.94, "HSE06-D3(BJ)": 0.93, "ωB97M-V": 0.97, "spread": "0.11 eV (11%)"}, "vibrations": "calculated", "log10_prefactor_per_second_at_250_C": 11.9, "notes_on_the_results": {"doubts": ["Its by-product was taken away and the rest relaxed. A short scan of any bond that held it met nothing harder than the reaction itself, but no saddle was searched for, so the rate is an upper limit."]}}, "other_reactions": [{"equation": "O–H* + Ru(tmm)(CO)₃ → O–Ru(CO)₃(tmm·H)*", "doubts": ["Some of these results are doubtful; see the notes after them."], "notes_on_the_results": {"doubts": ["At 250 °C its product mostly falls back.", "Its saddle is very loose, or another motion's."]}}, {"equation": "Ru(tmm)(CO)₃ → Ru(tmm)(CO)₂* + CO", "doubts": ["Some of these results are doubtful; see the notes after them."], "r²SCAN+rVV10": {"reaction_energy_with_the_by_product_in_the_gas_eV": 0.67}, "notes_on_the_results": {"doubts": ["Another proposed path, which might be lower, came to nothing in DFT."]}}], "notes_on_the_results": {"doubts": ["The face has rearranged under the bound molecule, in that 1 of its La–O bonds parted. The binding includes that, and no barrier to it was searched for."]}}}, "inhibitor_on_the_clean_surfaces": {"Ru(0001)": {"cell": "1.01 nm², 64 atoms before the gas, 3×3 k-points and 510 eV", "whole_molecule": {"held_by": "2 bonds between its S and the face's Ru", "shortest_distances_Å": {"its S to the face's Ru": 2.3}, "bader_charge_of_the_bound_molecule_e": -0.01, "binding_energy_eV": {"r²SCAN+rVV10": -2.08, "rev-vdW-DF2": -1.77, "optB88-vdW": -1.71, "spread": "0.37 eV (18%)"}, "vibrations": "calculated", "desorption": {"log10_prefactor_per_second_at_250_C": 18.3, "log10_rate_constant_per_second": {"r²SCAN+rVV10": [-5.8, -1.2, 1.9], "rev-vdW-DF2": [-2.1, 1.8, 4.5], "optB88-vdW": [-1.4, 2.4, 4.9], "spread": [4.4, 3.6, 3.0]}}}, "fastest_reaction_by_r²SCAN+rVV10_at_250_C": {"equation": "BuSH → SBu* + H*, by S–H scission", "sort": "scission of its S–H bond", "lengths_at_its_top_Å": {"S–H, parting": 1.4}, "bader_charge_of_the_gas's_atoms_at_its_end_e": -0.54, "reaction_energy_eV": {"r²SCAN+rVV10": -3.55, "rev-vdW-DF2": -3.14, "optB88-vdW": -3.02, "spread": "0.53 eV (15%)"}, "vibrations": "calculated", "log10_prefactor_per_second_at_250_C": 12.3}, "other_reactions": [{"equation": "BuSH → C₄H₉S* + H*, by C–H scission", "doubts": ["Some of these results are doubtful; see the notes after them."], "r²SCAN+rVV10": {"reaction_energy_eV": -2.51}, "notes_on_the_results": {"doubts": ["Its reaction energy is that of a lower form of the product, to which no way was calculated."]}}]}, "La₂O₃": {"cell": "1.20 nm², 108 atoms before the gas, 1×1 k-points and 540 eV", "doubts": ["Some of these results are doubtful; see the notes after them."], "whole_molecule": {"held_by": "1 hydrogen bond between its H and the face's O and 1 hydrogen bond between its S and the face's H", "shortest_distances_Å": {"its H to the face's O": 1.67, "its S to the face's H": 2.34}, "its_most_stretched_bond": "S–H, by 5%", "bader_charge_of_the_bound_molecule_e": -0.06, "binding_energy_eV": {"r²SCAN+rVV10": -0.82, "rev-vdW-DF2": -0.68, "optB88-vdW": -0.86, "HSE06-D3(BJ)": -0.98, "ωB97M-V": -0.74, "spread": "0.30 eV (37%)"}, "vibrations": "calculated", "desorption": {"log10_prefactor_per_second_at_250_C": 17.6, "log10_rate_constant_per_second": {"r²SCAN+rVV10": [8.7, 10.5, 11.6], "rev-vdW-DF2": [10.3, 11.7, 12.7], "optB88-vdW": [8.3, 10.1, 11.3], "HSE06-D3(BJ)": [6.8, 8.9, 10.2], "ωB97M-V": [9.7, 11.2, 12.2], "spread": [3.5, 2.8, 2.5]}}}, "fastest_reaction_by_r²SCAN+rVV10_at_250_C": {"equation": "OH* + BuSH → SBu* + H₂O", "doubts": ["Some of these results are doubtful; see the notes after them."], "sort": "condensation of its S–H with the face's O–H group", "desorption_barrier_of_the_by_product_eV": {"r²SCAN+rVV10": 0.81, "rev-vdW-DF2": 0.73, "optB88-vdW": 0.79, "HSE06-D3(BJ)": 0.71, "ωB97M-V": 0.71, "spread": "0.10 eV (12%)"}, "vibrations": "calculated", "notes_on_the_results": {"doubts": ["No barrier was found on the path to its product, so its rate is an upper limit."]}}, "other_reactions": [{"equation": "BuSH → SBu* + H*, by S–H scission", "r²SCAN+rVV10": {"reaction_energy_eV": -1.28}, "notes_on_the_results": {"doubts": ["No barrier was found.", "At 250 °C its product mostly falls back."]}}], "notes_on_the_results": {"doubts": ["The face has rearranged under the bound molecule, in that 1 of its La–O bonds parted. The binding includes that, and no barrier to it was searched for."]}}}, "inhibitor_layers": {"Ru(0001)": {"form": "a layer of C₄H₉S from BuSH, held by S–Ru bonds (BuSH → C₄H₉S* + ½ H₂)", "molecules_in_the_cell": 9, "molecules_per_nm2": 5.7, "height_Å": 7.7, "bonds_to_the_face": {"S–Ru": {"for_each_molecule": 2.8, "mean_Å": 2.37}}, "share_of_the_face_hidden_from_above": 0.99, "widest_opening_from_above_Å": 0.2, "widest_opening_with_one_missing_Å": 2.3, "energy_of_adding_the_first_eV": {"r²SCAN+rVV10": -2.93, "rev-vdW-DF2": -2.64, "optB88-vdW": -2.6, "spread": "0.33 eV (11%)"}, "loss_by_heat": {"equation": "C₄H₉S* → C₄H₉* + S*", "doubts": ["Some of these results are doubtful; see the notes after them."], "reaction_energy_eV": {"r²SCAN+rVV10": 0.16, "rev-vdW-DF2": 0.11, "optB88-vdW": 0.09, "spread": "0.07 eV (44%)"}, "vibrations": "calculated and estimated", "log10_rate_of_crossing_its_top_per_molecule_per_second": {"r²SCAN+rVV10": [4.7, 6.3, 7.4], "rev-vdW-DF2": [6.8, 7.8], "optB88-vdW": [5.0, 6.5, 7.6]}, "notes_on_the_results": {"doubts": ["By r²SCAN+rVV10 at 250 °C its product mostly falls back, so its rate of crossing is an upper limit on its decomposing by this path.", "In C₄H₉S* → C₄H₉* + S* nothing was followed to the gas. Its products were reached by no joined path, and may still lie far above their lowest places. So the molecule may decompose nearly as fast as it crosses that top.", "Its reaction energy is that of a lower form of the product, to which no way was calculated.", "The layer is crowded, in that its weakest molecule gains 1.0 eV less than a lone one in r²SCAN+rVV10. Any one molecule's loss can relieve that, so a fast loss may only thin the layer.", "Some states of C₄H₉S* → C₄H₈ + SH* were found at another of the layer's molecules than its first path, so the atoms that are listed for those may be a bystander's."]}}, "loss_by_H₂": {"equation": "C₄H₉S* + H₂ → BuSH + H*", "doubts": ["Some of these results are doubtful; see the notes after them."], "note": "In r²SCAN+rVV10 its top is crossed far faster than this, and the rate is set by the escape of what leaves.", "reaction_energy_with_the_by_product_adsorbed_eV": {"r²SCAN+rVV10": 0.46, "rev-vdW-DF2": 0.58, "optB88-vdW": 0.65, "spread": "0.19 eV (41%)"}, "reaction_energy_with_the_by_product_in_the_gas_eV": {"r²SCAN+rVV10": 1.57, "rev-vdW-DF2": 1.49, "optB88-vdW": 1.74, "spread": "0.25 eV (16%)"}, "vibrations": "calculated", "log10_rate_per_molecule_per_second": {"r²SCAN+rVV10": [-9.5, -5.2, -2.9], "rev-vdW-DF2": [-7.8, -4.5, -2.4], "optB88-vdW": [-10.8, -6.9, -4.3], "spread": [3.0, 2.4, 1.9]}, "notes_on_the_results": {"doubts": ["Another proposed path, which might be lower, came to nothing in DFT.", "A stretch of its way has no located saddle, and a higher one may lie there.", "Its saddle is very loose, or another motion's.", "This is of H₂'s binding. No bound state of the whole molecule was found.", "The layer is crowded, in that its weakest molecule gains 1.0 eV less than a lone one in r²SCAN+rVV10. Any one molecule's loss can relieve that, so a fast loss may only thin the layer."]}}}, "La₂O₃": {"form": "a layer of C₄H₉S from BuSH, held by S–La bonds, in place of some of the face's OH (BuSH + OH* → C₄H₉S* + H₂O)", "molecules_in_the_cell": 7, "molecules_per_nm2": 5.8, "height_Å": 6.4, "bonds_to_the_face": {"S–La": {"for_each_molecule": 3.0, "mean_Å": 3.07}}, "share_of_the_face_hidden_from_above": 0.98, "widest_opening_from_above_Å": 0.8, "widest_opening_with_one_missing_Å": 2.3, "face's_protons_left_in_the_cell": {"O–H": 5}, "energy_of_adding_the_first_eV": {"r²SCAN+rVV10": -0.5, "rev-vdW-DF2": -0.37, "optB88-vdW": -0.43, "HSE06-D3(BJ)": -0.83, "ωB97M-V": -0.54, "spread": "0.46 eV (92%)"}, "loss_by_heat": {"equation": "C₄H₉S* + H* → BuSH", "doubts": ["Some of these results are doubtful; see the notes after them."], "reaction_energy_with_the_by_product_in_the_gas_eV": {"r²SCAN+rVV10": 1.58, "rev-vdW-DF2": 1.28, "optB88-vdW": 1.51, "HSE06-D3(BJ)": 1.79, "ωB97M-V": 1.87, "spread": "0.59 eV (37%)"}, "vibrations": "calculated", "log10_rate_per_molecule_per_second": {"r²SCAN+rVV10": [1.7, 4.9, 6.9], "rev-vdW-DF2": [7.2, 8.3], "optB88-vdW": [2.5, 5.5, 7.5], "HSE06-D3(BJ)": [-0.8, 2.9], "ωB97M-V": [-1.7, 2.1, 4.7]}, "notes_on_the_results": {"doubts": ["The layer is crowded, in that its weakest molecule gains 0.5 eV less than a lone one in r²SCAN+rVV10. Any one molecule's loss can relieve that, so a fast loss may only thin the layer."]}}}}, "precursor_on_a_full_layer": {"Ru(0001)": {"note": "These take the layer as given, though r²SCAN+rVV10 doesn't show it to stay at 150 or 250 or 350 °C.", "whole_molecule": {"held_by": "no bond or hydrogen bond, going by distances", "shortest_distances_Å": {"its C to an inhibitor's H": 2.79}, "height_of_its_Ru_above_the_undisturbed_layer's_highest_heavy_atom_Å": 3.1, "bader_charge_of_the_bound_molecule_e": -0.01, "binding_energy_eV": {"r²SCAN+rVV10": -0.4, "rev-vdW-DF2": -0.31, "optB88-vdW": -0.5, "spread": "0.19 eV (48%)"}, "vibrations": "estimated", "desorption": {"log10_rate_constant_per_second": {"r²SCAN+rVV10": ["at once", "at once", "at once"], "rev-vdW-DF2": ["at once", "at once", "at once"], "optB88-vdW": [12.9, "at once", "at once"]}}}}, "La₂O₃": {"note": "These take the layer as given, though r²SCAN+rVV10 doesn't show it to stay at 150 or 250 or 350 °C.", "cell": "1.20 nm², with 192 atoms in the slab and its layer, 1×1 k-points and a cutoff of 540 eV", "not_searched": ["The clean face's reaction O–H* + Ru(tmm)(CO)₃ → O–Ru(CO)₃(tmm·H)* wasn't searched here."], "whole_molecule": {"held_by": "no bond or hydrogen bond, going by distances", "shortest_distances_Å": {"its O to an inhibitor's H": 2.57}, "height_of_its_Ru_above_the_undisturbed_layer's_highest_heavy_atom_Å": 2.9, "bader_charge_of_the_bound_molecule_e": -0.01, "binding_energy_eV": {"r²SCAN+rVV10": -0.37, "rev-vdW-DF2": -0.27, "optB88-vdW": -0.48, "HSE06-D3(BJ)": -0.32, "ωB97M-V": -0.42, "spread": "0.21 eV (57%)"}, "vibrations": "estimated", "desorption": {"log10_rate_constant_per_second": {"r²SCAN+rVV10": ["at once", "at once", "at once"], "rev-vdW-DF2": ["at once", "at once", "at once"], "optB88-vdW": ["at once", "at once", "at once"], "HSE06-D3(BJ)": ["at once", "at once", "at once"], "ωB97M-V": ["at once", "at once", "at once"]}}}}}, "precursor_on_a_layer_with_one_molecule_missing": {"Ru(0001)": {"note": "These take the layer as given, though r²SCAN+rVV10 doesn't show it to stay at 150 or 250 or 350 °C.", "not_searched": ["The products of scission of its Ru–CO bond didn't keep their bonds as DFT relaxed them."], "whole_molecule": {"held_by": "no bond or hydrogen bond, going by distances", "shortest_distances_Å": {"its H to an inhibitor's H": 2.17}, "height_of_its_Ru_above_the_undisturbed_layer's_highest_heavy_atom_Å": 2.1, "bader_charge_of_the_bound_molecule_e": -0.01, "binding_energy_eV": {"r²SCAN+rVV10": -0.52, "rev-vdW-DF2": -0.46, "optB88-vdW": -0.69, "spread": "0.23 eV (44%)"}, "vibrations": "estimated", "desorption": {"log10_rate_constant_per_second": {"r²SCAN+rVV10": [12.7, "at once", "at once"], "rev-vdW-DF2": ["at once", "at once", "at once"], "optB88-vdW": [10.6, 12.0, 12.8]}}}, "fastest_reaction_by_r²SCAN+rVV10_at_250_C": {"equation": "Ru(tmm)(CO)₃ → C₇H₅O₃Ru* + H*, by C–H scission", "doubts": ["Some of these results are doubtful; see the notes after them."], "sort": "scission of one of its C–H bonds", "lengths_at_its_top_Å": {"C–H, parting": 1.51}, "reaction_energy_eV": {"r²SCAN+rVV10": -0.26, "rev-vdW-DF2": 0.15, "optB88-vdW": -0.02, "spread": "0.41 eV (158%)"}, "vibrations": "estimated", "log10_prefactor_per_second_at_250_C": 11.2, "notes_on_the_results": {"doubts": ["By r²SCAN+rVV10 at 250 °C its H could return within a second, so its rate holds only if that H is carried off.", "Its saddle wasn't followed down to the reactants and the products."]}}, "other_reactions": [{"doubts": ["Some of these results are doubtful; see the notes after them."], "r²SCAN+rVV10": {"reaction_energy_with_the_by_product_in_the_gas_eV": 0.19}, "notes_on_the_results": {"doubts": ["Its top is a constrained structure, and no saddle.", "Its top is a structure with its bonds held at the far end of the learned potential's path, which was still rising there.", "The path was still rising at its top, so the true one may be higher, unless that rise was only the springs' strain.", "In the learned potential its products didn't keep the equation's bonds while they lay together on the surface, so only their energy apart is given.", "Other bonds changed too, or an inhibitor was pushed up, and the energies include that."]}}]}}, "comparison": {"about": "These are calculated steps on ideal slabs, and no forecast of whether or where a film grows, even where the methods agree. A rule that we built on such steps called 22 of 50 published cases of selective deposition rightly (44%), where always saying “no selectivity” gets 25. What follows comes from the same states as the rates above. The precursor's uptake is how often an empty site gains it for at least a second. Where the bound molecule stays that long, every collision is assumed to count, less any that a calculated saddle before that state turns back. Otherwise it's the collisions times the chance of its likeliest reaction that leaves its central atom there. It has a range where a product can fall back or carry that atom off, or where the whole molecule, if it ignored its neighbours, would fill most sites but leaves within a second, as the further step that uses that state up takes a second or no time. Where r²SCAN+rVV10 has a by-product leave within that second, its calculated exit is the further step, and gives no range. By our own criterion the inhibitor stays where a lone molecule takes the layer's form within 100 s at 100 Pa, and then can't return to the gas within a second. A form that loses an H to a metal, or an acidic one to a bare metallic nitride's N or a metal's adsorbed O (whose hop to the metal is assumed), stays instead unless it's over 0.2 eV uphill in free energy, with that H adsorbed or gone as H₂ at 0.1 Pa, and always where we lack the H's energy. The layer is then taken to be complete, unless heat removes one of its molecules, or takes one over the top of a scission on a metal (other than a β hydrogen's), within a second, which may only thin it, and the precursor then has no rate. Nor has it where a form that wouldn't last crosses such a top, or loses one of two fragments other than H, sooner than it returns to the gas. Otherwise, where no form stays the surface is taken to be clean, though a few molecules may still break there, and where only another form does, whose layer wasn't calculated, the precursor has no rate. A layer is full by our own cut-off on what a further molecule gains, and a missing molecule's site is as it was before the inhibitor came. Further bonds, cross-links and reactions of a molecule's leftover ligands are left out, and only a few sorts of loss were searched. A form that has given off a by-product is assumed not to return, though on a hydroxylated oxide it might, by taking a neighbouring OH's proton.", "the_inhibitor's_fate": {"Ru(0001)": {"r²SCAN+rVV10": ["thins or decomposes", "thins or decomposes", "thins or decomposes"], "rev-vdW-DF2": ["thins or decomposes", "thins or decomposes", "thins or decomposes"], "optB88-vdW": ["thins or decomposes", "thins or decomposes", "thins or decomposes"]}, "La₂O₃": {"r²SCAN+rVV10": ["thins or decomposes", "thins or decomposes", "thins or decomposes"], "rev-vdW-DF2": ["thins or decomposes", "thins or decomposes", "thins or decomposes"], "optB88-vdW": ["thins or decomposes", "thins or decomposes", "thins or decomposes"], "HSE06-D3(BJ)": ["stays", "thins or decomposes", "thins or decomposes"], "ωB97M-V": ["stays", "thins or decomposes", "thins or decomposes"]}}, "log10_of_the_precursor's_uptake_on_Ru(0001)_over_that_on_La₂O₃": {"without the inhibitor": {"r²SCAN+rVV10": [4.0, 4.2, 4.4], "rev-vdW-DF2": [6.0, 5.9, 5.8], "optB88-vdW": [3.6, 3.9, 4.1], "spread": [2.4, 2.0, 1.7]}}, "at_250_C": {"the inhibitor": "By r²SCAN+rVV10, on Ru(0001) the inhibitor thins or decomposes, and on La₂O₃ it thins or decomposes. On Ru(0001) heat breaks up a better-held molecule of the layer in very roughly 10^-6 s (C₄H₉S* → C₄H₉* + S*, +0.2 eV), though its fragments may rejoin. What that leaves can differ from the calculated gap. On La₂O₃ heat removes a better-held molecule of the layer in about 10^-5 s (C₄H₉S* + H* → BuSH, +1.6 eV). What that leaves can differ from the calculated gap.", "without the inhibitor": "By r²SCAN+rVV10, on Ru(0001) the precursor binds by 4.2 eV and stays, and is assumed to be taken up at every collision, which is an upper limit, as any barrier on its way in is left out. On Ru(0001) its bound state already has a bond far longer than in the gas, and so is partly reacted. On La₂O₃ the precursor is taken up by reacting (Ru(tmm)(CO)₃ → RuC₇H₆O₃*, with new covalent bonds, and then H₂O leaves to the gas, having formed from the face's own OH groups), at about 10^0 s⁻¹. On La₂O₃ part of that reaction's way has no calculated top, so the rate may be too high. Its calculated uptake is at least tenfold faster on Ru(0001) by all 3 methods. It's over 1 s⁻¹ on both by optB88-vdW."}}}